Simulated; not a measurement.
{"formula": "AuSnBi2", "space_group": "P4/nmm", "property": "Bader charges", "method": {"name": "r²SCAN+rVV10, with Bader's analysis of the density", "program": "our DFT code", "known_error": "In our tests on over 100 crystals, our DFT code's and VASP's mean charges of an element differed by 0.01 e in the median, and by about 0.3 e at most, in perchlorates, where our DFT code's match a calculation with all the electrons."}, "notes": ["Sites are numbered by element in the order of the structure's list, and are given only where an element's atoms differ by 0.05 e or more.", "A Bader charge is not an oxidation state: in a salt it's usually smaller, and in an alloy it also counts how the atoms share the space.", "Our own script averages the atoms' charges, and gives any maximum of the density on a bond between two like atoms of a non-metal or metalloid to those atoms.", "Electrons between the atoms, as in an electride, count as an atom's unless the density has a maximum there.", "The values leave out spin–orbit coupling."], "values": {"mean_charges_e": {"Au": -0.82, "Sn": 0.73, "Bi": 0.05}, "charges_of_unlike_sites_e": {"Bi1": 0.09, "Bi2": 0.01}, "mean_basin_volumes_Å3": {"Au": 26.1, "Sn": 22.8, "Bi": 32.6}}, "structure": {"origin_choice": 2, "cell": {"a": 3.983, "c": 14.395}, "sites": [["Au", "2c", 0.25, 0.25, 0.1089], ["Sn", "2c", 0.25, 0.25, 0.916], ["Bi", "2c", 0.25, 0.25, 0.3056], ["Bi", "2c", 0.25, 0.25, 0.5951]], "relaxed_in": "r²SCAN+rVV10", "starting_structure": "a calculated one from the Alexandria database"}, "ground_state": {"method": "r²SCAN+rVV10", "program": "our DFT code", "energy_above_hull_meV_per_atom": 104, "magnetic_order": "none"}, "notes_on_the_results": {"notes": ["The remaining notes are on the crystal's structure and ground state.", "The crystal's relaxation began in space group Pmmn with 8 atoms in the primitive cell, and ended within 0.03 Å of the higher symmetry of space group P4/nmm."]}, "run_times": {"this_property": ["Our DFT code, r²SCAN+rVV10 single point with Bader charges (8 atoms, 420 k-points): 8 s on 16 vCPUs (AMD EPYC)."]}}